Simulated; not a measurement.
{"material": "amorphous SiO₂/largely crystalline HfO₂ with an oxide layer of 75% Be and 25% Ta", "family": "dipole layers between amorphous silica and largely crystalline hafnia", "design": {"dopant": "Be", "codopant": "Ta", "share": 25}, "added_cations_1e14_per_cm2": {"Be": 5.44, "Ta": 1.81}, "method": "Learned potentials made this structure. NEP89 quenched the two films, and PET-MAD relaxed them, and then, with every mass set to 25 u, melted the middle of the stack at 5000 K, held it at 3200 K for 4.5 ps, cooled it to 1400 K in 9 ps and then to 100 K, and relaxed it. r²SCAN at 500 eV (PAW, Γ point, dipole correction) then relaxed it for up to 12 steps, towards 0.12 eV/Å. Atoms tagged 0 stayed where the potentials put them, and those tagged 2 moved as one body. The undoped stacks' and crystalline oxides' values were calculated beforehand in the DFT code, with the same PAW files. A threshold shift is the vacuum step of a blank, which is the same stack with a layer of HfO₂, less this stack's.", "check_against_measurements": "This method missed its check: for six elements, differences between mean shifts were 0.32 V off, where 0.25 was allowed and predicting no change gives 0.44. That supports a large change's direction, and not its size. The other quantities are unchecked. No measured shift was compared for Be.", "limits": "There is no silicon channel, gate metal or fixed charge, and the layer was put at the interface by hand. The potentials have no explicit long-range electrostatics. PET-MAD's energies favour large dipoles more than r²SCAN's do, so it probably exaggerates differences between layers. The slab's free faces can set its gap. The melt's height is fixed by an assumed volume for each oxide, which the added thickness mostly repeats.", "note": "This is one small glass. Its step scatters from glass to glass by 0.6 to 1.2 V, depending on the layer, so only the mean of many is a prediction. A state's shares are as the DFT code divides it among the atoms, and another division would give other shares.", "zero_of_the_shifts": "The blank only adds HfO₂ to HfO₂, which should shift nothing, yet its vacuum step lies 0.26 ± 0.05 V from that of the stack with no layer, for an unknown cause. So the zero of these shifts is unsure by about that much, and those from the blank were mostly more negative than the measured ones.", "threshold_shift_of_all_cells_V": {"mean": 0.172, "standard_error": 0.075, "cells": 128, "mean_from_the_stack_with_no_layer": 0.437}, "r2SCAN": {"vacuum_step_hafnia_less_silica_eV": -0.561, "slab_gap_eV": 4.269, "highest_filled_state_shares": {"O": 0.96, "Si": 0.0, "Hf": 0.04, "Be": 0.0, "Ta": 0.0}, "lowest_empty_state_shares": {"O": 0.58, "Si": 0.38, "Hf": 0.01, "Be": 0.03, "Ta": 0.0}, "threshold_shift_V": -0.407, "largest_force_left_eV_per_angstrom": 0.109, "dopants": {"Be": {"effective_coordination_number": 2.76, "oxygen_bond_angstrom": 1.529, "share_of_its_oxygens_on_Si": 0.41, "share_of_its_oxygens_on_Hf": 0.65}, "Ta": {"effective_coordination_number": 4.58, "oxygen_bond_angstrom": 1.931, "share_of_its_oxygens_on_Si": 0.1, "share_of_its_oxygens_on_Hf": 0.7}}, "Si_O_Si_bridges": 43, "oxygens_on_one_Si": 9, "O_O_bonds": 0}, "structure_from_the_learned_potentials": {"cell_angstrom": [10.5, 10.5, 28.0], "elements": "O O O Si O O Si O O Si Si Si O O Si Si O Si O Si O Si Si Si O O Si O Si O O O Si Si O O Si O O Si O O Si O O O O O O O O O O Si O Si Si O O Si O O O O O O O O Si O O O O Hf Hf O O O O O O O O Hf Hf O O Hf O O O Hf O O O O Hf Hf O O O O Hf O Hf O O O Hf O Hf Hf O O O O O Hf Hf Hf O O O Hf Hf O O Hf O Hf O O O Hf O Hf O O O O Hf O Hf O O O O O Be Be O Be O O Ta Be O Ta O O Be Be O", "tags": "0110111100111100010000100000110111010111101111010000110011100111100010102121122122212112121111111122221112222122121112211221221112222211211222111111111111111111111", "positions_angstrom": [[9.99, 1.163, 5.312], [6.835, 1.532, 10.637], [6.447, 6.639, 12.576], [6.334, 0.602, 7.102], [10.091, 8.282, 9.287], [6.761, 2.343, 15.188], [8.134, 2.338, 14.259], [0.348, 9.656, 11.235], [8.33, 4.993, 7.805], [7.31, 4.896, 9.069], [0.063, 1.839, 9.239], [4.249, 8.727, 9.734], [8.121, 9.602, 10.62], [0.15, 3.048, 10.291], [10.016, 8.405, 7.693], [2.273, 7.023, 6.922], [2.165, 5.665, 6.024], [9.92, 6.608, 12.738], [5.89, 4.426, 8.388], [10.462, 2.546, 6.101], [2.137, 4.033, 8.093], [7.879, 7.685, 5.879], [4.279, 3.721, 11.444], [8.198, 4.75, 6.188], [9.816, 9.944, 7.192], [5.176, 10.099, 6.55], [4.969, 8.501, 6.772], [7.59, 0.715, 6.084], [7.149, 3.001, 11.259], [6.971, 6.287, 9.878], [8.616, 7.689, 7.316], [5.885, 4.036, 11.416], [0.473, 4.185, 11.412], [9.556, 8.832, 10.721], [2.608, 6.528, 8.447], [8.83, 6.39, 13.949], [9.007, 10.452, 5.867], [0.89, 3.483, 12.787], [3.772, 4.496, 10.101], [7.741, 0.46, 9.822], [4.214, 2.106, 11.392], [3.49, 7.952, 6.328], [6.047, 6.706, 11.095], [9.219, 7.699, 11.779], [9.159, 1.124, 9.537], [4.908, 10.414, 12.955], [8.546, 9.016, 5.115], [9.823, 5.25, 11.85], [6.987, 0.029, 8.467], [0.841, 7.789, 6.971], [8.214, 6.169, 5.345], [1.482, 3.083, 5.741], [4.713, 7.494, 10.76], [4.213, 0.499, 11.629], [6.249, 7.796, 6.034], [5.566, 3.624, 6.989], [2.477, 5.094, 9.294], [0.836, 7.103, 13.339], [1.302, 0.795, 9.446], [2.477, 4.132, 6.509], [10.492, 2.224, 7.684], [7.958, 3.836, 10.11], [4.827, 10.119, 10.362], [2.63, 8.979, 9.716], [1.998, 7.596, 17.356], [5.664, 2.043, 7.302], [4.088, 3.887, 6.361], [4.992, 8.235, 8.361], [1.706, 10.127, 10.499], [6.736, 4.058, 5.941], [1.424, 5.198, 10.507], [9.41, 3.754, 5.758], [3.605, 0.421, 20.871], [9.133, 0.394, 18.603], [2.192, 5.678, 21.356], [2.228, 3.837, 17.369], [3.931, 5.69, 15.314], [8.813, 2.179, 22.836], [8.815, 9.175, 22.837], [4.818, 5.498, 18.465], [1.077, 0.428, 21.071], [6.328, 3.929, 21.071], [0.755, 9.179, 22.883], [8.954, 3.995, 18.794], [10.109, 0.427, 22.463], [5.015, 3.515, 16.615], [5.154, 7.515, 17.121], [2.193, 9.178, 21.356], [8.154, 6.871, 16.95], [8.814, 5.679, 22.838], [0.995, 2.482, 15.328], [8.876, 5.316, 15.809], [7.597, 4.033, 17.223], [8.932, 0.971, 14.363], [7.749, 5.663, 19.332], [4.99, 2.171, 18.848], [3.624, 0.487, 18.696], [6.522, 2.242, 17.483], [8.856, 7.422, 20.878], [3.563, 9.175, 22.829], [8.857, 0.423, 20.88], [0.755, 2.179, 22.884], [1.162, 5.57, 17.561], [10.247, 2.188, 18.786], [1.296, 8.012, 15.093], [6.329, 0.43, 21.07], [3.604, 3.925, 20.873], [1.076, 3.928, 21.068], [4.857, 7.428, 22.458], [2.359, 9.192, 19.222], [7.445, 9.179, 21.364], [2.191, 2.179, 21.355], [7.643, 9.065, 19.068], [6.003, 2.178, 22.884], [4.923, 0.397, 16.984], [2.468, 5.722, 19.215], [7.727, 2.255, 19.175], [4.856, 0.427, 22.456], [10.109, 3.927, 22.462], [5.522, 5.579, 16.493], [2.461, 2.163, 19.292], [1.078, 7.427, 21.07], [6.33, 7.429, 21.073], [3.776, 7.429, 18.694], [4.857, 3.927, 22.457], [6.003, 5.677, 22.885], [0.276, 6.318, 15.879], [6.196, 9.306, 17.387], [3.724, 4.387, 12.779], [7.443, 2.179, 21.363], [3.562, 2.176, 22.826], [3.564, 5.679, 22.828], [0.756, 5.677, 22.882], [10.109, 7.427, 22.462], [4.173, 1.689, 14.781], [8.823, 7.358, 18.759], [3.606, 7.423, 20.871], [6.871, 5.444, 15.003], [10.215, 9.02, 18.484], [8.854, 3.926, 20.88], [7.444, 5.678, 21.365], [6.003, 9.18, 22.884], [3.727, 3.795, 18.755], [10.493, 9.325, 15.181], [10.162, 4.145, 17.1], [7.525, 0.45, 17.358], [10.258, 5.874, 18.905], [6.022, 9.376, 15.338], [0.27, 3.136, 14.145], [7.295, 6.222, 13.765], [4.831, 9.232, 18.911], [9.792, 0.183, 15.352], [9.203, 3.569, 14.605], [3.013, 9.177, 14.934], [1.003, 2.135, 17.138], [5.194, 2.647, 15.28], [10.041, 0.808, 16.799], [4.487, 10.332, 14.84], [7.74, 2.742, 12.712], [2.222, 0.716, 17.241], [3.684, 5.048, 14.046], [1.221, 8.72, 18.296], [2.634, 0.142, 11.704]]}, "structure_after_r2SCAN": {"cell_angstrom": [10.5, 10.5, 28.0], "elements": "O O O Si O O Si O O Si Si Si O O Si Si O Si O Si O Si Si Si O O Si O Si O O O Si Si O O Si O O Si O O Si O O O O O O O O O O Si O Si Si O O Si O O O O O O O O Si O O O O Hf Hf O O O O O O O O Hf Hf O O Hf O O O Hf O O O O Hf Hf O O O O Hf O Hf O O O Hf O Hf Hf O O O O O Hf Hf Hf O O O Hf Hf O O Hf O Hf O O O Hf O Hf O O O O Hf O Hf O O O O O Be Be O Be O O Ta Be O Ta O O Be Be O", "tags": "0110111100111100010000100000110111010111101111010000110011100111100010102121122122212112121111111122221112222122121112211221221112222211211222111111111111111111111", "positions_angstrom": [[9.99, 1.163, 5.312], [6.837, 1.522, 10.62], [6.552, 6.722, 12.529], [6.334, 0.602, 7.102], [10.115, 8.302, 9.276], [6.931, 2.351, 15.054], [8.318, 2.335, 14.152], [0.342, 9.694, 11.228], [8.33, 4.993, 7.805], [7.31, 4.896, 9.069], [0.07, 1.816, 9.229], [4.242, 8.793, 9.702], [8.112, 9.578, 10.608], [0.158, 3.036, 10.254], [10.016, 8.405, 7.693], [2.273, 7.023, 6.922], [2.165, 5.665, 6.024], [10.036, 6.603, 12.64], [5.89, 4.426, 8.388], [10.462, 2.546, 6.101], [2.137, 4.033, 8.093], [7.879, 7.685, 5.879], [4.308, 3.765, 11.386], [8.198, 4.75, 6.188], [9.816, 9.944, 7.192], [5.176, 10.099, 6.55], [4.969, 8.501, 6.772], [7.59, 0.715, 6.084], [7.194, 2.981, 11.242], [6.965, 6.304, 9.845], [8.616, 7.689, 7.316], [5.921, 3.958, 11.491], [0.531, 4.153, 11.372], [9.572, 8.85, 10.704], [2.608, 6.528, 8.447], [8.962, 6.428, 13.859], [9.007, 10.452, 5.867], [0.996, 3.443, 12.715], [3.871, 4.588, 10.042], [7.745, 0.448, 9.821], [4.126, 2.17, 11.232], [3.49, 7.952, 6.328], [6.13, 6.864, 11.067], [9.27, 7.662, 11.696], [9.17, 1.094, 9.53], [5.028, 10.497, 12.765], [8.546, 9.016, 5.115], [9.886, 5.221, 11.801], [6.987, 0.029, 8.467], [0.841, 7.789, 6.971], [8.214, 6.169, 5.345], [1.482, 3.083, 5.741], [4.796, 7.663, 10.788], [4.212, 0.579, 11.51], [6.249, 7.796, 6.034], [5.566, 3.624, 6.989], [2.525, 5.098, 9.275], [0.974, 7.106, 13.164], [1.313, 0.779, 9.417], [2.477, 4.132, 6.509], [10.492, 2.224, 7.684], [7.963, 3.835, 10.085], [4.773, 10.247, 10.189], [2.615, 8.964, 9.714], [2.164, 7.653, 17.136], [5.664, 2.043, 7.302], [4.088, 3.887, 6.361], [4.992, 8.235, 8.361], [1.712, 10.13, 10.493], [6.736, 4.058, 5.941], [1.484, 5.162, 10.485], [9.41, 3.754, 5.758], [3.808, 0.461, 20.662], [9.32, 0.412, 18.428], [2.396, 5.717, 21.147], [2.421, 3.871, 17.185], [3.983, 5.766, 15.199], [9.016, 2.219, 22.627], [9.018, 9.215, 22.628], [5.011, 5.548, 18.277], [1.281, 0.468, 20.862], [6.532, 3.969, 20.862], [0.959, 9.218, 22.674], [9.149, 4.029, 18.604], [10.312, 0.467, 22.254], [5.184, 3.563, 16.45], [5.314, 7.569, 16.914], [2.397, 9.217, 21.148], [8.319, 6.926, 16.76], [9.017, 5.719, 22.629], [1.184, 2.482, 15.229], [9.04, 5.339, 15.671], [7.8, 4.046, 17.045], [9.133, 0.98, 14.254], [7.945, 5.699, 19.121], [5.186, 2.208, 18.667], [3.845, 0.514, 18.498], [6.72, 2.267, 17.304], [9.06, 7.462, 20.67], [3.767, 9.215, 22.62], [9.06, 0.463, 20.671], [0.958, 2.218, 22.675], [1.355, 5.605, 17.362], [10.456, 2.212, 18.625], [1.488, 8.022, 14.919], [6.533, 0.47, 20.862], [3.807, 3.965, 20.664], [1.279, 3.967, 20.859], [5.06, 7.467, 22.249], [2.567, 9.221, 19.01], [7.648, 9.219, 21.155], [2.395, 2.219, 21.147], [7.842, 9.104, 18.863], [6.206, 2.218, 22.675], [5.133, 0.441, 16.785], [2.668, 5.777, 19.001], [7.93, 2.28, 18.98], [5.06, 0.467, 22.248], [10.312, 3.967, 22.253], [5.641, 5.637, 16.302], [2.643, 2.196, 19.053], [1.282, 7.467, 20.861], [6.533, 7.469, 20.864], [3.96, 7.487, 18.495], [5.06, 3.967, 22.248], [6.207, 5.717, 22.676], [0.461, 6.323, 15.68], [6.403, 9.338, 17.17], [3.699, 4.457, 12.679], [7.647, 2.219, 21.154], [3.765, 2.216, 22.618], [3.767, 5.719, 22.619], [0.96, 5.716, 22.674], [10.312, 7.467, 22.253], [4.348, 1.746, 14.595], [9.022, 7.391, 18.562], [3.809, 7.463, 20.662], [7.004, 5.428, 14.853], [10.421, 9.053, 18.314], [9.057, 3.966, 20.671], [7.647, 5.718, 21.156], [6.206, 9.22, 22.675], [3.934, 3.838, 18.546], [10.691, 9.33, 15.026], [10.357, 4.189, 16.943], [7.727, 0.481, 17.16], [10.458, 5.931, 18.71], [6.193, 9.42, 15.121], [0.412, 3.105, 14.077], [7.434, 6.263, 13.668], [5.051, 9.274, 18.708], [10.018, 0.199, 15.22], [9.368, 3.57, 14.506], [3.198, 9.208, 14.735], [1.241, 2.13, 17.036], [5.361, 2.69, 15.132], [10.27, 0.803, 16.663], [4.654, 10.383, 14.668], [7.945, 2.717, 12.606], [2.444, 0.687, 17.048], [3.677, 5.081, 13.964], [1.42, 8.781, 18.073], [2.654, 0.152, 11.682]]}, "run_times": ["melt and quench of 2 cells with the learned potential PET-MAD, 64 runs (163 atoms): 3,108 to 7,064 s each on 4 vCPUs (AMD EPYC).", "r²SCAN relaxation, 128 runs (163 atoms): 104 to 1,560 s each on 16 vCPUs (AMD EPYC, Intel Xeon).", "HSE06 single point, 4 runs (163 atoms): 369 to 661 s each on 16 vCPUs (AMD EPYC, Intel Xeon)."]}